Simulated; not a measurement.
{"property": "XPS core-level shifts at a defect", "host": "β-Ga₂O₃", "formula": "Ga2O3", "space_group": "C2/m", "defect": "Ti on a site of Ga next to an interstitial O", "symbol": "Ti_Ga–O_i(-1)", "charge": -1, "series": ["Core-level shifts of Ti in β-Ga₂O₃", "Core-level shifts of the host's atoms around a guest on a site of Ga next to an interstitial O in β-Ga₂O₃"], "method": "Every value is calculated by DFT, and not measured, in the plane-wave PAW program VASP 6.6.1. The cell has 170 sites, on a lattice from r²SCAN in our DFT code, with one mean-value k-point, a cutoff of 410 eV, a finer grid for the density than usual and the PAW files Ga_d_GW, O and Ti_sv. The start is the lowest state of this charge in an earlier search of many sites, shapes and spins, in r²SCAN and HSE06. Its relaxation is in the meta-GGA r²SCAN, as a closed shell. That state's bonds, charges and core levels are used to choose at most three atoms, within 5.5 Å of the defect. On that structure, r²SCAN, the screened hybrid HSE06 and the GGA PBEsol give each one's binding energy as the difference of two total energies (ΔSCF), without and with a whole core hole. Its electron leaves the cell, the valence electrons relax, and the atoms and the other core electrons are held. The hole has no spin, and there is no spin–orbit coupling. Such an energy holds a constant of the PAW file, so only its shift is given, from a reference in the same supercell. Our own code aligns each cell with the perfect one by its far atoms' core levels, and takes out the potential of a charged defect's images, as Kumagai and Oba's point charges (Phys. Rev. B 89, 195205) in the crystal's calculated static permittivity. Bader charges are from critic2, with the smooth valence density summed in the whole density's basins, so they can differ from all-electron ones. The warm-ups start from neutral atoms' density, which in a charged cell draws a harmless warning from VASP's mixer (BRMIX).", "definitions": "A positive shift is to a higher binding energy. It's that between two peaks of one sample, with one Fermi level, in the limit of few defects. A defect that moves the Fermi level also moves all the peaks together, which isn't counted. A charged defect's own potential is counted, with no screening by free carriers or by a nearby defect of the other sign. The initial-state part is from the Kohn–Sham core level in the ground state, and the screening part is the rest, which is negative where the electrons screen the hole better than at the reference. The final state is the one that an SCF with a closed shell reached, and there are no satellites, widths or intensities. Few atoms lie beside a dilute defect, so a shift doesn't show that its peak could be seen. A small v is a vacancy.", "lab_check": "This method missed its lab check, whose mark was a mean miss of 25%. On 36 shifts of a host's atom with one or two known bonds changed, r²SCAN's mean miss was 0.63 eV, or 56% of the measured shifts' mean size (59% in HSE06 and 52% in PBEsol). Of the 34 that were measured at 0.3 eV or more, it gave 33 the right sign and 1 almost no shift, but it gave the smaller shift of Si–H in silicon the wrong sign. All are lines of O, C, Si, Ge or As, so no metal's line was checked, and none was measured at a lone defect in a bulk crystal. They are of the same bond at a surface, at an interface or in a film, where its strain, screening and charge differ. Our shift was too large in 13 of the 14 where our defect was charged (mostly O–H), and too small in 15 of the 22 where it was neutral. On 6 shifts between two forms of a guest, mostly in heavily doped or implanted samples, r²SCAN's mean miss was 2.55 eV (89%), with every sign right. Most of that miss is from two shifts in SiO₂ between forms of opposite charge, which it made about 2.5 times too large.", "known_error": "In our tests in r²SCAN, a cell about twice as large moved 35 shifts at 16 charged defects by a mean 0.02 eV (1.5% of their mean size) and at most 0.08, and 12 shifts at 6 neutral ones by a mean 0.04 eV (6%) and at most 0.15, at a deep defect in silicon. A cutoff of 600 eV with harder PAW files for the light elements moved 20 shifts by a mean 0.01 eV (0.7%). Like atoms' core levels in the perfect cells differ by up to 0.04 eV, and mostly by under 0.01, so a shift of under 0.1 eV means little. Searching 61 defects again, with three times the random moves, found a lower state at 7 of their 183 stable charges (4%).", "lines": [{"line": "Ti 2p", "atom": "Ti2", "which": "the defect's own Ti", "neighbours_in_r²SCAN": "7 O at 1.91 to 2.36 Å", "Bader_charge_in_r²SCAN_e": 2.27, "against": "the line of Ti_Ga(+1) in the same crystal", "note": "With the hole in the reference the lowest empty level lies only 0.13 eV in PBEsol above the highest filled one, at this k-point. So some charge may have fallen towards that hole, or another final state may lie close by, and this shift is less sure.", "shift_eV": {"r²SCAN": -1.65, "PBEsol": -1.56}, "no_value": {"HSE06": "A run crashed, or passed its limit of time or memory."}, "agreement_between_methods": "The two methods agree on the sign. They span 0.09 eV, or 6% of their mean size.", "parts_in_r²SCAN_eV": {"initial_state": -1.61, "screening": -0.04}, "alignment_and_images_included_in_r²SCAN_eV": -0.55, "reference_sites_in_r²SCAN": [{"neighbours": "6 O at 1.88 to 2.10 Å", "Bader_charge_e": 2.35}]}, {"line": "O 1s", "atom": "O1", "which": "part of the defect itself, on no site of O's own or sharing one", "neighbours_in_r²SCAN": "1 Ti at 1.91 Å, 2 Ga at 1.93 Å and 4 O at 2.22 to 2.48 Å", "Bader_charge_in_r²SCAN_e": -1.19, "against": "the mean line of O's sites in the perfect crystal", "shift_eV": {"r²SCAN": -2.04, "HSE06": -2.03, "PBEsol": -1.91}, "agreement_between_methods": "The three methods agree on the sign. They span 0.13 eV, or 7% of their mean size.", "parts_in_r²SCAN_eV": {"initial_state": -1.67, "screening": -0.37}, "alignment_and_images_included_in_r²SCAN_eV": -0.22, "reference_sites_in_r²SCAN": [{"share": 0.33, "neighbours": "4 Ga at 1.87 to 2.08 Å", "Bader_charge_e": -1.31, "shift_from_the_mean_eV": 0.1}, {"share": 0.33, "neighbours": "3 Ga at 1.84 to 1.94 Å", "Bader_charge_e": -1.3, "shift_from_the_mean_eV": 0.12}, {"share": 0.33, "neighbours": "3 Ga at 1.84 to 1.94 Å", "Bader_charge_e": -1.3, "shift_from_the_mean_eV": -0.22}]}, {"line": "Ga 2p", "atom": "Ga3", "which": "the Ga whose bonds the defect changes most, or one of several such, which is on or near a site of its own, 1.9 Å from the nearest part of the defect", "neighbours_in_r²SCAN": "5 O at 1.89 to 1.93 Å", "Bader_charge_in_r²SCAN_e": 1.95, "against": "the line of Ga on the same kind of site in the perfect crystal", "shift_eV": {"r²SCAN": -0.87, "HSE06": -0.89, "PBEsol": -0.86}, "shift_from_the_mean_line_of_all_its_sites_eV": {"r²SCAN": -0.83, "HSE06": -0.84, "PBEsol": -0.8}, "agreement_between_methods": "The three methods agree on the sign. They span 0.03 eV, or 3% of their mean size.", "parts_in_r²SCAN_eV": {"initial_state": -0.85, "screening": -0.02}, "alignment_and_images_included_in_r²SCAN_eV": -0.22, "reference_sites_in_r²SCAN": [{"is_this_atom's": true, "share": 0.5, "neighbours": "4 O at 1.84 to 1.87 Å", "Bader_charge_e": 1.91, "shift_from_the_mean_eV": 0.04}, {"share": 0.5, "neighbours": "6 O at 1.94 to 2.08 Å", "Bader_charge_e": 2.0, "shift_from_the_mean_eV": -0.04}]}], "structure_in_r²SCAN": {"shape": "One O lies between the sites, with 1 Ti at 1.91 Å, 2 Ga at 1.93 Å and 4 O at 2.22 to 2.48 Å. One Ti lies 0.35 Å from a 6-fold site of Ga, with 7 O at 1.91 to 2.36 Å. Those two atoms are 1.91 Å apart. The site of Ga that holds Ti is of kind 2 of 2, which has 6 O at 1.94 to 2.07 Å in the perfect crystal.", "largest_force_eV_per_Å": 0.02, "nearest_and_most_shifted_atoms": {"columns": "atom, x, y and z (Å from the defect's middle), Bader charge (e), and initial-state shift (eV; Ga 2p, O 1s and Ti 2p) from its own site in the perfect crystal, or for one of the defect's own atoms from its reference", "rows": ["O1 -0.396 0.000 0.870 -1.19 -1.67", "Ti2 0.396 0.000 -0.870 +2.27 -1.61", "Ga3 0.575 1.435 1.718 +1.95 -0.85", "Ga4 0.574 -1.439 1.720 +1.95 -0.85", "O5 0.453 1.792 -0.142 -1.24 -0.87", "O6 0.453 -1.792 -0.138 -1.24 -0.86", "O7 -1.369 0.004 -1.796 -1.30 -0.12", "O8 2.403 0.000 -0.826 -1.28 -0.18", "O9 0.674 -1.539 -2.625 -1.31 -0.56", "O10 0.676 1.545 -2.630 -1.31 -0.58", "O11 -2.755 0.000 1.275 -1.27 -0.61", "O12 1.722 -0.003 2.164 -1.31 -0.97", "O13 -0.746 -1.542 3.090 -1.31 -0.46", "O14 -0.738 1.540 3.094 -1.31 -0.46", "Ga15 -2.766 0.006 -0.541 +1.91 -0.21", "Ga16 -2.634 1.535 2.400 +1.99 -0.29", "Ga17 0.616 3.171 -1.326 +2.00 -0.60"]}, "references": {"Ti_Ga(+1)": "One Ti lies on a 6-fold site of Ga, with 6 O at 1.88 to 2.10 Å. The site of Ga that holds Ti is of kind 2 of 2, which has 6 O at 1.94 to 2.08 Å in the perfect crystal."}, "primitive_cell_Å": ["0.0000 3.0398 0.0000", "-1.3888 0.0000 5.6410", "6.1283 -1.5199 0.0022"], "supercell_matrix": [[-2, -2, -1], [-4, 1, 0], [1, -1, -2]], "nearest_image_Å": 12.6}, "run_times": ["r²SCAN relaxation in VASP, with core levels and a triplet's single point, 2 runs (170 to 171 atoms): 1,975 to 2,504 s each on 16 vCPUs (AMD EPYC).", "r²SCAN relaxation of the perfect cell in VASP, with core levels (170 atoms): 1,010 s on 16 vCPUs (AMD EPYC).", "r²SCAN single point in VASP, and its Bader charges in critic2, 3 runs (170 to 171 atoms): 614 to 809 s each on 16 vCPUs (AMD EPYC).", "r²SCAN single points without a core hole and with each, in VASP, from a semilocal warm-up, 4 runs (170 to 171 atoms): 1,488 to 2,280 s each on 16 vCPUs (AMD EPYC, Intel Xeon).", "HSE06 single point without a core hole, in VASP, from a semilocal warm-up, 3 runs (170 to 171 atoms): 2,408 to 2,731 s each on 16 vCPUs (AMD EPYC, Intel Xeon).", "HSE06 single point in VASP, with no result as it passed its time limit: 25,204 s on 16 vCPUs (Intel Xeon).", "HSE06 single point with a core hole, in VASP, from a semilocal warm-up, 7 runs (170 to 171 atoms): 2,048 to 2,945 s each on 16 vCPUs (AMD EPYC, Intel Xeon).", "PBEsol single points without a core hole and with each, in VASP, from a semilocal warm-up, 4 runs (170 to 171 atoms): 679 to 1,947 s each on 16 vCPUs (AMD EPYC).", "PBEsol single point without a core hole, in VASP, from a semilocal warm-up (170 atoms): 371 s on 16 vCPUs (AMD EPYC)."]}